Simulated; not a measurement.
{"material": "amorphous As₅Te₈₀Se₁₅", "nominal_atomic_percent": {"As": 5.0, "Se": 15.0, "Te": 80.0}, "how_its_cells_were_made": "A learned potential (a NEP) cooled 6 melts of about 100 atoms (starting temperature 1200 K) at 0.7 K/ps, under 0.3 GPa, and another, PET-MAD, annealed them. VASP, in r²SCAN+rVV10 without spin, then relaxed each glass's atoms and volume at 0 K. The melts were cooled under a load, which was chosen to bring six trial glasses near their measured densities. So fast a quench leaves more disorder than a real glass has, and the composition may really crystallise or unmix.", "cell": "Number 5 of 6. One cell's values scatter about the glass's.", "atoms_in_the_cell": {"As": 4, "Se": 15, "Te": 79}, "structure": {"method": "A learned potential's quench, last relaxed in r²SCAN+rVV10 by our DFT code.", "cubic_cell_side_angstrom": 15.138, "positions_angstrom": {"As": [[10.17, 2.6, 13.48], [2.23, 2.06, 5.03], [10.05, 5.91, 6.24], [5.33, 8.49, 2.19]], "Se": [[9.79, 7.02, 13.07], [0.92, 1.29, 14.75], [0.1, 12.29, 8.86], [7.03, 2.02, 8.29], [10.97, 3.86, 11.63], [2.5, 8.8, 7.55], [3.45, 1.09, 6.82], [1.34, 12.3, 1.43], [2.23, 0.0, 3.72], [1.41, 8.5, 1.92], [13.77, 8.2, 14.04], [4.79, 8.83, 5.56], [5.17, 12.84, 0.65], [8.62, 4.56, 4.75], [12.0, 4.56, 6.54]], "Te": [[13.9, 13.6, 4.74], [8.8, 10.04, 5.05], [14.56, 7.47, 5.39], [8.02, 3.98, 14.42], [12.53, 7.55, 10.38], [12.26, 5.95, 12.8], [11.95, 9.56, 8.02], [4.58, 3.7, 3.91], [5.84, 7.92, 9.87], [1.34, 9.41, 11.43], [9.75, 9.11, 11.5], [2.85, 8.04, 13.26], [10.84, 2.66, 7.99], [12.63, 13.38, 0.13], [11.24, 5.37, 3.33], [14.21, 2.35, 10.8], [1.2, 1.88, 9.04], [14.54, 3.31, 2.96], [5.52, 14.87, 4.8], [10.75, 11.96, 4.88], [1.53, 5.11, 5.98], [0.03, 6.43, 9.98], [15.07, 11.62, 14.45], [2.96, 6.28, 8.02], [7.14, 2.03, 10.97], [2.85, 14.61, 0.04], [12.98, 9.24, 2.13], [3.01, 10.29, 1.15], [12.53, 0.67, 6.94], [5.54, 12.95, 13.3], [4.1, 3.62, 13.86], [7.51, 14.07, 2.94], [10.13, 14.72, 0.51], [4.78, 14.14, 9.57], [12.92, 12.2, 7.83], [6.63, 7.52, 4.27], [15.04, 15.0, 2.61], [9.09, 13.87, 8.67], [6.49, 12.69, 6.76], [4.68, 1.98, 1.71], [13.34, 11.25, 11.76], [3.84, 11.54, 9.96], [1.46, 3.37, 1.05], [14.76, 2.37, 6.74], [0.17, 4.51, 12.15], [5.05, 3.39, 7.56], [6.7, 5.76, 11.38], [2.01, 11.95, 7.0], [7.43, 1.83, 1.06], [6.83, 7.75, 13.78], [7.72, 2.11, 5.21], [8.34, 13.01, 12.99], [3.09, 0.4, 11.23], [8.34, 11.77, 10.49], [7.09, 9.7, 0.72], [4.82, 11.3, 4.89], [0.35, 11.36, 4.9], [7.77, 10.23, 7.65], [9.61, 0.72, 10.48], [10.21, 9.19, 1.62], [5.42, 9.64, 12.2], [4.73, 6.31, 0.76], [10.08, 6.46, 1.06], [6.55, 6.05, 7.58], [11.18, 10.66, 13.34], [4.45, 4.08, 11.14], [12.03, 3.31, 0.04], [13.9, 6.04, 2.53], [2.99, 5.89, 3.02], [13.46, 0.0, 13.26], [9.03, 5.47, 8.64], [15.01, 8.77, 7.88], [0.65, 6.97, 14.82], [12.3, 9.21, 4.88], [10.97, 1.67, 2.08], [9.52, 15.01, 4.64], [12.6, 13.81, 10.99], [1.97, 12.02, 12.3], [4.89, 0.82, 13.48]]}}, "density": {"method": "The volume that VASP's r²SCAN+rVV10 gave after the learned potential's quench.", "known_error": "It was about 4% under the measured density in 32 chalcogenide glasses and films.", "g_per_cm3": 5.54}, "thermal_conductivity": {"method": "Calculated by the harmonic theory of Allen and Feldman, in r²SCAN+rVV10 without spin, by our plane-wave PAW DFT code. That relaxed the cell's atoms again at its volume, to 0.003 eV/Å, and found its force constants by perturbation theory, at 300 eV and Γ. They were interpolated to 4×4×4 wavevectors. The long-ranged forces of the Born charges are left out in this cell, where the filled and empty levels at that k-point, which may be a defect's, lie within 0.5 eV, and the levels there are smeared by 0.05 eV. A mode's diffusivity sums its couplings to the others by the heat flux, and we gave that sum's delta function a Gaussian's standard deviation of 0.26 meV, which is four spacings of the lower half of the modes. The modes have Bose–Einstein statistics, and the structure is frozen at every temperature. Anharmonicity, the long free paths of sound waves, any electrons' heat and a film's interfaces are left out.", "known_error": "It usually reads low, and it failed its check on changes. For about 35 chalcogenide glasses and films at room temperature, it gave a median of about 0.75 of the measured value, and 0.6 to 1.15 for eight in ten. Most bulk selenides read about 0.7, as did Ge₂Sb₂Te₅, the best-measured film, while one laboratory's films and two Te-rich glasses mostly read high. It followed the changes among bulk Ge–Ga–Se glasses, but among like tellurides it did worse than assuming none. Other temperatures are unchecked, and many such glasses soften or crystallise below 600 K.", "cautions": ["Some of these results are doubtful; see the notes after them."], "at_300_k_w_per_m_k": 0.142, "along_x_y_and_z_at_300_k_w_per_m_k": [0.147, 0.14, 0.14], "by_temperature_w_per_m_k": {"100 K": 0.135, "150 K": 0.139, "200 K": 0.141, "250 K": 0.142, "300 K": 0.142, "400 K": 0.143, "500 K": 0.143, "600 K": 0.143}, "notes_on_the_results": {"cautions": ["In this cell, some interpolated modes away from Γ are imaginary, and are left out."]}}, "run_times": ["r²SCAN+rVV10 relaxation, perturbation theory and Allen–Feldman sums in our DFT code (98 atoms): 3,041 s on 16 vCPUs (AMD EPYC)."]}